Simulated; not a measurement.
{"formula": "Y6NiTe5", "space_group": "C2/m", "property": "band gap", "method": {"name": "HSE06, without phonons or spin–orbit coupling, but for the values that name the coupling", "program": "dft", "known_error": "In our tests HSE06 closed several narrow gaps, of up to 0.3 eV, and an optical one of 0.75 eV. A zero can also be false where the real crystal has a lower symmetry."}, "notes": ["The calculation keeps the crystal's symmetry, so it could miss a gap that needs orbitals or charges to order, or atoms to pair."], "structure": {"cell": {"a": 7.519, "b": 12.963, "c": 7.459, "beta": 109.54}, "sites": [["Y", "4i", 0.2136, 0, 0.77], ["Y", "8j", 0.2177, 0.1456, 0.2203], ["Ni", "2a", 0, 0, 0], ["Te", "2d", 0, 0.5, 0.5], ["Te", "4g", 0, 0.3356, 0], ["Te", "4h", 0, 0.1813, 0.5]], "relaxed_in": "r²SCAN+rVV10", "starting_structure": "a guess, made by putting other elements into another crystal's structure, and relaxing or resizing it with learned potentials"}, "values": {"band_gap_eV": 0.0, "band_gap_with_spin_orbit_eV": 0.0}, "ground_state": {"method": "r²SCAN+rVV10", "program": "dft", "energy_above_hull_meV_per_atom": 0, "band_gap_eV": 0.0, "band_gap_with_spin_orbit_eV": 0.0, "magnetic_order": "none"}, "notes_on_the_results": {"notes": ["The valence and conduction bands overlap, by at least 0.20 eV.", "When HSE06 is made self-consistent with spin–orbit coupling, any gap is still under 0.05 eV."]}, "run_times": {"this_property": ["HSE06 single point with band energies (12 atoms, 60 k-points, bands at 12 k-points): 33 s on 32 vCPUs (AMD EPYC).", "HSE06 single point (12 atoms, 60 k-points): 32 s on 32 vCPUs (AMD EPYC).", "HSE06+SOC single point with band energies (12 atoms, 60 k-points, bands at 3 k-points): 7.8 min on 16 vCPUs (AMD EPYC).", "Together these used 2.7 vCPU-hours."]}}